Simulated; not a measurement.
{"formula": "LiZnAsO4·H2O", "space_group": "Pna2_1", "property": "piezoelectric response", "method": {"name": "r²SCAN, from the Berry phases and stresses of strained cells, the Born charges and the vibrations at Γ, at 0 K", "program": "dft", "known_error": "In our tests of r²SCAN on three crystals like wurtzite, d₃₃ was 2 to 20% from the measured one, and a soft crystal's coefficients, or those whose electrons' and atoms' parts largely cancel, can be much further off."}, "notes": ["The H nuclei's zero-point motion is left out, and can change the response greatly where a hydrogen bond is short or a group of atoms turns easily.", "The coefficients are the independent ones of one domain, in Voigt's notation, with x along a and y in the plane of a and b. e is for a held strain, and d for a free crystal. Both change sign in the inverted crystal.", "The remaining notes are on the crystal's structure and ground state.", "The gap in r²SCAN is typically 20 to 30% too narrow, by our tests."], "caution": "Some of these results are doubtful; see the notes after them.", "structure": {"cell": {"a": 11.032, "b": 8.221, "c": 5.098}, "sites": [["Li", "4a", 0.1827, 0.1737, 0], ["Zn", "4a", 0.1222, 0.3685, 0.499], ["H", "4a", 0.0167, 0.9609, 0.3431], ["H", "4a", 0.035, 0.8312, 0.5677], ["As", "4a", 0.1674, 0.5828, 0.9945], ["O", "4a", 0.0182, 0.0838, 1.0028], ["O", "4a", 0.0418, 0.6842, 0.9034], ["O", "4a", 0.1639, 0.3923, 0.867], ["O", "4a", 0.183, 0.5665, 0.3239], ["O", "4a", 0.2115, 0.1803, 0.3694]], "relaxed_in": "r²SCAN", "starting_structure": "a measured one from the Crystallography Open Database"}, "values": {"largest_longitudinal_e_C_per_m2": null, "largest_longitudinal_d_pC_per_N": null, "largest_shear_d_pC_per_N": null, "size_of_hydrostatic_d_pC_per_N": null, "largest_longitudinal_g_mV_m_per_N": null, "largest_thickness_coupling_k2_percent": null, "largest_shear_thickness_coupling_k2_percent": null, "largest_clamped_film_e31f_C_per_m2": null, "largest_harvesting_figure_GPa": null, "e_C_per_m2": null, "d_pC_per_N": null}, "ground_state": {"method": "r²SCAN", "program": "dft", "energy_above_hull_meV_per_atom": 15, "magnetic_order": "none"}, "notes_on_the_results": {"notes": ["The numbers that follow are only as calculated, and are too unsure to count as results. A small error in the forces would change the coefficients e by more than a quarter, mostly through the vibration at 69 cm⁻¹. That vibration's kinetic energy is 71% O and 20% H.", "Piezoelectric stress coefficients, with x along a and y in the plane of a and b: e₁₅ = −0.11, e₂₄ = −0.21, e₃₁ = 0.15, e₃₂ = 0.30 and e₃₃ = 1.07 C/m². Strain coefficients, for a free crystal, as calculated but too unsure to count: d₁₅ = −6.3, d₂₄ = −7.4, d₃₁ = −4.1, d₃₂ = 3.6 and d₃₃ = 16.7 pC/N.", "Elastic constants, with the atoms free and no field: C₁₁ = 70.3, C₁₂ = 33.6, C₁₃ = 19.1, C₂₂ = 56.2, C₂₃ = 14.3, C₃₃ = 65.8, C₄₄ = 28.1, C₅₅ = 17.0 and C₆₆ = 20.6 GPa.", "The longitudinal e is largest in size along c, at +1.07 C/m². Of that, −0.27 comes from the electrons with the atoms held, and +1.34 from the atoms' shifts.", "The coupling k² of a plate's longitudinal thickness vibration is too unsure to count as a result, since a strain or a vibration is so soft that a small error in its stiffness would change it by more than a quarter. A shear thickness vibration's k² is up to 6.0%, with the normal along (x, y, z) = (0.67, 0.00, 0.74). Its motion is along (x, y, z) = (0.77, 0.00, −0.64), with an e of 0.33 C/m² in size and a stiffness at zero field of 24.5 GPa. The static permittivity along that normal is 7.8.", "In a film that its substrate holds in the plane, the transverse coefficient e₃₁,f, which is the charge on its faces for a stretch in the plane, is up to 0.61 C/m² in size, with the film's normal along (x, y, z) = (0.00, 0.81, 0.59). With that normal, e₃₁,f is +0.61 C/m² for a stretch along (x, y, z) = (0.00, −0.59, 0.81), against +0.07 for one across that. Of the +0.61, −0.22 comes from the electrons with the atoms held, and +0.83 from the atoms' shifts. Its square over the permittivity is too unsure to count as a result, since a small error in the forces would change that by more than a quarter.", "The strain coefficients d are too unsure to count one by one, since together they would change by more than a quarter with C₁₁, C₂₂, … C₆₆ each 1 GPa stiffer and the vibrations stiffer by their likely error. Most of that change comes from the vibrations, the lowest of which is at 43 cm⁻¹. So stiffened, the largest longitudinal d would be 11.2 pC/N and the largest shear coefficient would be 12.3 pC/N. A plate's largest voltage coefficient g is less sensitive, and is 160 mV m/N in size, with the field along c. The hydrostatic coefficient is too unsure to count as a result, since a small error in the forces would change it by more than a quarter. For a field along the polar axis, in whichever sense gives the larger result, the least of the three principal strain coefficients is −4.1 pC/N.", "Those oversensitive figures came out as follows: the longitudinal k² 16.9%, e₃₁,f²/ε 5.7 GPa, the largest longitudinal d 16.7 pC/N, the largest shear coefficient 17.4 pC/N and the hydrostatic coefficient 16.2 pC/N."]}, "run_times": {"this_property": ["r²SCAN DFPT Γ-point phonons, permittivity and Born charges with their ground state (40 atoms, 24 k-points, further k-points of its own for the field's response): 9.8 min on 4 vCPUs (Intel Xeon 6975P-C).", "r²SCAN single point with Berry-phase polarisation (40 atoms, 45 k-points): 55 s on 4 vCPUs (Intel Xeon).", "r²SCAN single point with Berry-phase polarisation, 6 runs (40 atoms, 45 k-points): 18 to 35 s each on 16 vCPUs (Intel Xeon), summing to 2.4 min.", "Together these used 82 vCPU-minutes."]}}